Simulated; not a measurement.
{"formula": "RaDyAgS3", "space_group": "C2/m", "property": "relaxed structure and formation energy", "method": {"name": "r²SCAN+rVV10", "program": "our DFT code", "known_error": "On compounds with a large volume per atom in our tests, it missed measured formation enthalpies by 0.06 eV per atom and volumes by 1.7% on average."}, "notes": ["DFT took every step of the relaxation. No distortion of lower symmetry was looked for, except any that an order of spins or orbitals brings, so the crystal may be unstable against one.", "The values with spin–orbit coupling rest on a further run, with no atom moved. All the others leave it out.", "The hull is built from a list of measured and predicted phases of these elements, in the same method. Most of those were relaxed by a learned potential and then loosely by DFT, which in a few left the potential's cell as it was.", "A label such as S1 counts that element's sites, in the structure's order.", "Our list of phases has no other structure of this formula, so none was compared.", "Nearly all the compounds of Ra from which the hull is built are copies of like elements' compounds, so a missing competing phase is likelier than usual.", "Dy is calculated as trivalent, with its 4f electrons held in the core, so their moment and levels are left out. Its PAW file is pslibrary's, regenerated with an added f projector that was set by agreement with VASP.", "Holding 4f in the core leaves false steps in formation energy from one lanthanide to the next. The energy above the hull mostly cancels these steps. A frozen 4f shell overstates the lanthanides' contraction. In our r²SCAN tests against measured cells, insulators' volumes were typically 2% too large with Pr or Nd and 1 to 2% too small with Dy to Tm, against 0.5% too large with Y, La or Lu.", "Radium has no stable isotope, so this crystal is radioactive.", "r²SCAN+rVV10 puts Cu's and Ag's filled d levels too high, so such a compound's gap is typically 0.6 to 1.1 eV too narrow, and can close.", "Its values with spin–orbit coupling are our DFT code's without it, plus the changes that VASP finds in r²SCAN, since our DFT code can't add it with our PAW files that hold 4f electrons in the core."], "structure": {"cell": {"a": 17.581, "b": 4.078, "c": 8.639, "beta": 102.44}, "sites": [["Ag", "4i", 0.0183, 0, 0.709], ["Ra", "4i", 0.3631, 0, 0.9294], ["Dy", "4i", 0.3373, 0, 0.422], ["S", "2a", 0, 0, 0], ["S", "2d", 0, 0.5, 0.5], ["S", "4i", 0.1754, 0, 0.3721], ["S", "4i", 0.174, 0, 0.7948]], "relaxed_in": "r²SCAN+rVV10", "before_relaxation": {"source": "a guess, made by putting other elements into another crystal's structure, with its cell estimated from like compounds, by learned potentials and a fit to DFT's volumes", "space_group": "C2/m", "cell": {"a": 17.667, "b": 4.123, "c": 8.735, "beta": 103.11}, "sites": [["Ag", "4i", 0.0223, 0, 0.7117], ["Ra", "4i", 0.3648, 0, 0.9289], ["Dy", "4i", 0.3364, 0, 0.4194], ["S", "2a", 0, 0, 0], ["S", "2d", 0, 0.5, 0.5], ["S", "4i", 0.1749, 0, 0.3697], ["S", "4i", 0.1769, 0, 0.8027]]}}, "values": {"formation_energy_eV_per_atom": -1.852, "energy_above_hull_meV_per_atom": 18, "band_gap_eV": 1.34, "gap_is_direct": false, "least_direct_gap_eV": 1.39, "density_g_per_cm3": 6.51, "volume_Å3_per_atom": 25.2, "magnetic_order_without_4f_moments": "none", "formation_energy_with_spin_orbit_eV_per_atom": -1.844, "band_gap_with_spin_orbit_eV": 1.32, "least_direct_gap_with_spin_orbit_eV": 1.37, "dimensions_of_bonding": 3, "is_polar": false, "nearest_neighbours_Å": {"Ag–S": 2.6, "Dy–S": 2.75, "Ra–S": 3.11}, "neighbours": {"Ag": "5 S (4 at 2.60 to 2.70 and 1 at 3.33 Å) [distorted AgS₅ trigonal bipyramid]", "Ra": "7 S at 3.11 to 3.31 Å", "Dy": "6 S (4 at 2.75 and 2 at 2.79 Å) [DyS₆ octahedron, angles 83 to 96°]", "S1": "2 Ag at 2.60 Å (180° apart) and 4 Ra at 3.11 Å", "S2": "4 Ag at 2.70 Å and 2 Dy at 2.79 Å", "S3": "3 Dy (2 at 2.75 and 1 at 2.79 Å), 2 Ra at 3.26 Å and 1 Ag at 3.33 Å", "S4": "1 Ag at 2.68 Å, 2 Dy at 2.75 Å and 3 Ra (1 at 3.28 and 2 at 3.31 Å)"}, "shortest_distances_of_other_pairs_Å": {"Ag–Ag": 3.53, "Ag–Dy": 3.62, "Ag–Ra": 3.93}, "lowest_mixture_of_other_formulas": [{"formula": "RaDy2S4", "space_group": "Pnma", "share_of_atoms": 0.467, "formation_energy_eV_per_atom": -2.469, "structure_is_by_analogy": true}, {"formula": "Ra2DyAg5S6", "space_group": "C2/m", "share_of_atoms": 0.467, "formation_energy_eV_per_atom": -1.211, "structure_is_by_analogy": true}, {"formula": "RaS", "space_group": "Fm-3m", "share_of_atoms": 0.067, "formation_energy_eV_per_atom": -2.289, "structure_is_by_analogy": true}], "energy_above_that_mixture_meV_per_atom": 18}, "notes_on_the_results": {"notes": ["Through its 5 S, Ag shares edges with 1 Ag, 4 Ra and 4 Dy, and corners with 5 Ag (Ag–S–Ag 98 to 180°), 1 Ra and 1 Dy. Through its 7 S, Ra shares faces with 2 Ra, edges with 4 Ag, 3 Ra and 4 Dy, and corners with 1 Ag, 2 Ra and 4 Dy. Through its 6 S, Dy shares edges with 4 Ag, 4 Ra and 4 Dy, and corners with 1 Ag, 4 Ra and 1 Dy (Dy–S–Dy 180°).", "The formation energy is relative to fcc Ag, bcc Ra, hcp Dy (taken without spin, though weak 5d moments would lower that metal by about 20 meV per atom in r²SCAN with 4f frozen) and orthorhombic S₈.", "The relaxed crystal is itself among the listed phases, one built by analogy with a form of BaTbAgS₃.", "No moments survive from a start with parallel spins.", "The band gap is indirect, from Γ to the zone-boundary point k = (1, 0, 0). The least direct gap lies at the zone-boundary point k = (1, 0, 0). Here k is in the reciprocal axes of the conventional cell.", "In VASP's r²SCAN, the gap with spin–orbit coupling is 1.38 eV, against 1.40 eV without it."]}, "run_times": {"relaxation_and_ground_state": ["Our DFT code, r²SCAN+rVV10 single point (12 atoms, 36 k-points, spin-polarised): 52 s on 4 vCPUs (AMD EPYC).", "Our DFT code, r²SCAN+rVV10 single point (12 atoms, 162 k-points): 13 s on 16 vCPUs (AMD EPYC).", "Our DFT code, r²SCAN+rVV10 relaxation (12 atoms, 36 k-points, 7 steps): 41 s on 16 vCPUs (AMD EPYC).", "Our DFT code, r²SCAN+rVV10 single point with band energies (12 atoms, 36 k-points, bands at 65 k-points): 10 s on 16 vCPUs (AMD EPYC).", "Our DFT code, r²SCAN+rVV10 single point with band energies (12 atoms, 36 k-points, bands at 11 k-points): 31 s on 4 vCPUs (AMD EPYC)."]}}